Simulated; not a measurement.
{"formula": "Y2NiPt3Ga2", "space_group": "P3m1", "property": "Bader charges", "method": {"name": "r²SCAN, with Bader's analysis of the density", "program": "our DFT code", "known_error": "In our tests on over 100 crystals, our DFT code's and VASP's mean charges of an element differed by 0.01 e in the median, and by about 0.3 e at most, in perchlorates, where our DFT code's match a calculation with all the electrons."}, "notes": ["Sites are numbered by element in the order of the structure's list, and are given only where an element's atoms differ by 0.05 e or more.", "A Bader charge is not an oxidation state: in a salt it's usually smaller, and in an alloy it also counts how the atoms share the space.", "Our own script averages the atoms' charges, and gives any maximum of the density on a bond between two like atoms of a non-metal or metalloid to those atoms.", "Electrons between the atoms, as in an electride, count as an atom's unless the density has a maximum there.", "The values leave out spin–orbit coupling."], "values": {"mean_charges_e": {"Y": 1.8, "Ni": -0.44, "Pt": -1.33, "Ga": 0.42}, "charges_of_unlike_sites_e": {"Pt1": -1.33, "Pt2": -1.43, "Pt3": -1.24, "Ga1": 0.26, "Ga2": 0.58}, "mean_basin_volumes_Å3": {"Y": 14.4, "Ni": 15.5, "Pt": 23.7, "Ga": 14.8}}, "structure": {"cell": {"a": 4.295, "c": 9.076}, "sites": [["Y", "1a", 0, 0, 0], ["Y", "1b", "1/3", "2/3", 0.4924], ["Ni", "1a", 0, 0, 0.3173], ["Pt", "1a", 0, 0, 0.6554], ["Pt", "1b", "1/3", "2/3", 0.1763], ["Pt", "1b", "1/3", "2/3", 0.8282], ["Ga", "1c", "2/3", "1/3", 0.2515], ["Ga", "1c", "2/3", "1/3", 0.7448]], "relaxed_in": "r²SCAN", "starting_structure": "a calculated one from the Open Quantum Materials Database"}, "ground_state": {"method": "r²SCAN", "program": "our DFT code", "energy_above_hull_meV_per_atom": 51, "magnetic_order": "none"}, "run_times": {"this_property": ["Our DFT code, r²SCAN single point with Bader charges (8 atoms, 882 k-points): 52 s on 4 vCPUs (AMD EPYC)."]}}